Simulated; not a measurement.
{"material": "amorphous SiO₂/largely crystalline HfO₂ with an oxide layer of 75% Te and 25% Sr", "family": "dipole layers between amorphous silica and largely crystalline hafnia", "design": {"dopant": "Sr", "codopant": "Te", "share": 75}, "added_cations_1e14_per_cm2": {"Sr": 1.81, "Te": 5.44}, "method": "Learned potentials made this structure. NEP89 quenched the two films, and PET-MAD relaxed them, and then, with every mass set to 25 u, melted the middle of the stack at 5000 K, held it at 3200 K for 4.5 ps, cooled it to 1400 K in 9 ps and then to 100 K, and relaxed it. r²SCAN at 500 eV (PAW, Γ point, dipole correction) then relaxed it for up to 12 steps, towards 0.12 eV/Å. Atoms tagged 0 stayed where the potentials put them, and those tagged 2 moved as one body. The undoped stacks' and crystalline oxides' values were calculated beforehand in the DFT code, with the same PAW files. A threshold shift is the vacuum step of a blank, which is the same stack with a layer of HfO₂, less this stack's.", "check_against_measurements": "This method missed its check: for six elements, differences between mean shifts were 0.32 V off, where 0.25 was allowed and predicting no change gives 0.44. That supports a large change's direction, and not its size. The other quantities are unchecked. Measured with Sr alone, in other stacks: the most negative of five caps of unknown dose (Kirsch et al., Applied Physics Letters, 2008), whose shifts were 0.25 to 0.6 V in size (Sivasubramani et al., VLSI Symposium 2007). No measured shift was compared for Te.", "limits": "There is no silicon channel, gate metal or fixed charge, and the layer was put at the interface by hand. The potentials have no explicit long-range electrostatics. PET-MAD's energies favour large dipoles more than r²SCAN's do, so it probably exaggerates differences between layers. The slab's free faces can set its gap. The melt's height is fixed by an assumed volume for each oxide, which the added thickness mostly repeats.", "note": "This is one small glass. Its step scatters from glass to glass by 0.6 to 1.2 V, depending on the layer, so only the mean of many is a prediction. A state's shares are as the DFT code divides it among the atoms, and another division would give other shares.", "zero_of_the_shifts": "The blank only adds HfO₂ to HfO₂, which should shift nothing, yet its vacuum step lies 0.26 ± 0.05 V from that of the stack with no layer, for an unknown cause. So the zero of these shifts is unsure by about that much, and those from the blank were mostly more negative than the measured ones.", "threshold_shift_of_all_cells_V": {"mean": -0.873, "standard_error": 0.079, "cells": 127, "mean_from_the_stack_with_no_layer": -0.61}, "r2SCAN": {"vacuum_step_hafnia_less_silica_eV": -1.002, "slab_gap_eV": 2.972, "highest_filled_state_shares": {"O": 0.83, "Si": 0.03, "Hf": 0.01, "Te": 0.13, "Sr": 0.0}, "lowest_empty_state_shares": {"O": 0.45, "Si": 0.02, "Hf": 0.01, "Te": 0.49, "Sr": 0.02}, "threshold_shift_V": -0.367, "largest_force_left_eV_per_angstrom": 0.093, "dopants": {"Sr": {"effective_coordination_number": 4.96, "oxygen_bond_angstrom": 2.548, "share_of_its_oxygens_on_Si": 0.1, "share_of_its_oxygens_on_Hf": 0.8}, "Te": {"effective_coordination_number": 3.2, "oxygen_bond_angstrom": 1.926, "share_of_its_oxygens_on_Si": 0.39, "share_of_its_oxygens_on_Hf": 0.39}}, "Si_O_Si_bridges": 43, "oxygens_on_one_Si": 10, "O_O_bonds": 0}, "structure_from_the_learned_potentials": {"cell_angstrom": [10.5, 10.5, 30.0], "elements": "O O Si O O O O Si Si O O Si O O O Si O O Si Si Si O O Si O O O Si O O Si Si O O O O O Si Si O O O Si Si O O Si O O Si O O O O O O O O O Si O Si Si O O O O Si Si O O Si Hf O O O Hf Hf O O O Hf O Hf O Hf Hf O O Hf Hf O O O O Hf O O O O Hf Hf O Hf Hf O O O O O O O O O Hf Hf Hf Hf O O O O O Hf O O Hf O O O O Hf O O O Hf Hf O O O Hf O O O O Te O Te Sr O O O Te Te O O O Te O O Te Sr O O O O", "tags": "1000101110101100011011011111001100111011010100010001010111100101000010001122121211112122222221222112121221121122111212221221111111121222112212211111111111111111111111", "positions_angstrom": [[9.608, 2.55, 10.927], [0.514, 7.755, 8.141], [7.578, 5.099, 6.18], [5.448, 2.96, 7.534], [10.042, 0.024, 11.18], [6.96, 9.418, 5.962], [9.787, 8.062, 11.635], [8.113, 2.446, 11.63], [2.671, 0.512, 9.616], [1.35, 4.02, 5.595], [3.08, 10.426, 11.092], [0.034, 3.964, 6.58], [1.308, 1.396, 9.825], [4.793, 10.22, 13.166], [3.249, 5.728, 5.825], [6.077, 6.374, 8.433], [7.47, 6.648, 5.606], [10.168, 6.082, 10.143], [10.232, 1.236, 10.151], [3.808, 7.034, 6.59], [7.375, 5.135, 12.791], [10.361, 0.43, 13.86], [5.039, 7.69, 5.761], [4.511, 9.36, 14.573], [4.392, 3.432, 15.972], [7.884, 9.406, 10.222], [7.336, 1.511, 10.587], [5.145, 6.651, 11.358], [6.71, 7.757, 7.866], [0.316, 5.029, 7.771], [6.875, 0.137, 9.868], [1.105, 5.542, 14.243], [4.504, 6.445, 7.964], [2.979, 3.756, 7.666], [8.771, 5.796, 12.394], [8.124, 1.859, 13.154], [7.294, 3.818, 11.84], [4.164, 3.02, 8.491], [10.06, 6.487, 11.731], [3.648, 3.459, 12.986], [4.05, 3.232, 5.343], [2.093, 5.927, 9.341], [5.555, 2.891, 5.927], [8.949, 9.376, 11.443], [9.461, 0.794, 8.774], [3.743, 1.508, 8.899], [9.966, 0.881, 7.244], [5.473, 10.346, 10.544], [0.534, 10.145, 6.931], [2.902, 4.169, 6.075], [2.411, 9.718, 8.671], [6.064, 6.379, 10.034], [6.595, 4.036, 5.415], [6.122, 6.148, 12.551], [0.008, 2.388, 6.967], [8.066, 9.638, 12.807], [4.686, 8.172, 11.586], [1.955, 9.175, 17.091], [0.007, 5.897, 15.435], [0.559, 6.25, 8.782], [9.084, 4.483, 6.014], [4.479, 9.76, 11.637], [1.488, 8.949, 7.585], [4.149, 3.982, 9.79], [8.576, 0.774, 6.434], [6.12, 1.372, 5.752], [6.996, 5.216, 7.715], [7.029, 0.372, 6.688], [2.922, 4.949, 10.361], [2.605, 8.134, 6.699], [6.599, 0.377, 8.313], [6.583, 7.89, 6.242], [0.046, 1.818, 18.286], [2.93, 9.104, 20.958], [6.523, 5.562, 24.649], [1.604, 0.314, 22.843], [4.876, 3.884, 20.653], [2.715, 9.061, 23.125], [3.778, 10.394, 18.549], [9.381, 3.812, 22.645], [5.446, 9.602, 20.641], [1.76, 3.73, 20.198], [6.0, 7.751, 19.022], [8.868, 3.628, 20.334], [4.081, 2.064, 24.614], [9.73, 7.152, 16.708], [0.129, 0.31, 24.23], [4.134, 0.314, 22.649], [9.33, 2.063, 24.605], [2.718, 2.063, 23.134], [7.965, 5.561, 23.122], [9.328, 5.566, 24.601], [6.525, 9.057, 24.65], [2.88, 2.182, 21.045], [1.272, 2.062, 24.657], [5.38, 0.308, 24.234], [4.132, 3.811, 22.65], [0.282, 8.628, 20.51], [1.201, 0.272, 19.382], [6.851, 3.809, 22.842], [4.555, 7.683, 20.488], [5.378, 7.309, 24.228], [0.122, 5.018, 20.298], [5.379, 3.81, 24.235], [7.967, 2.061, 23.127], [0.766, 6.287, 12.794], [2.856, 5.219, 21.041], [1.602, 3.812, 22.844], [5.441, 1.719, 20.28], [6.253, 5.332, 17.254], [9.379, 7.31, 22.638], [6.851, 0.31, 22.84], [8.21, 5.657, 20.884], [8.658, 6.734, 18.568], [3.859, 0.454, 20.507], [0.126, 3.811, 24.233], [7.065, 0.28, 20.118], [2.715, 5.563, 23.128], [1.271, 5.564, 24.651], [9.383, 0.315, 22.643], [6.747, 3.945, 19.669], [4.129, 7.309, 22.644], [6.524, 2.058, 24.654], [1.803, 8.754, 19.008], [8.002, 1.907, 21.058], [0.087, 2.324, 20.48], [10.093, 0.041, 20.687], [3.317, 7.421, 18.974], [3.858, 3.812, 19.041], [5.439, 5.854, 20.662], [3.045, 8.81, 14.606], [0.126, 7.311, 24.225], [8.22, 9.362, 21.007], [1.598, 7.312, 22.833], [4.082, 9.059, 24.6], [7.965, 9.06, 23.12], [6.858, 5.98, 19.117], [7.251, 4.86, 14.401], [6.849, 7.311, 22.832], [1.273, 9.058, 24.65], [9.843, 6.839, 20.22], [9.33, 9.062, 24.595], [4.08, 5.564, 24.605], [8.988, 3.122, 18.426], [10.115, 8.855, 15.788], [4.369, 2.353, 14.462], [1.365, 3.348, 18.284], [1.818, 2.808, 12.712], [2.808, 5.144, 17.156], [0.273, 0.898, 16.579], [3.754, 5.877, 11.372], [6.453, 0.166, 18.072], [6.245, 6.267, 15.481], [1.222, 10.003, 15.549], [5.735, 8.363, 14.955], [7.839, 7.098, 15.955], [1.837, 4.045, 11.168], [8.591, 0.321, 14.215], [2.588, 1.73, 14.501], [0.79, 3.919, 13.834], [5.077, 9.494, 17.475], [6.029, 2.785, 17.698], [4.74, 0.072, 15.811], [2.531, 5.667, 14.876], [8.997, 0.439, 19.113], [0.543, 7.213, 18.371]]}, "structure_after_r2SCAN": {"cell_angstrom": [10.5, 10.5, 30.0], "elements": "O O Si O O O O Si Si O O Si O O O Si O O Si Si Si O O Si O O O Si O O Si Si O O O O O Si Si O O O Si Si O O Si O O Si O O O O O O O O O Si O Si Si O O O O Si Si O O Si Hf O O O Hf Hf O O O Hf O Hf O Hf Hf O O Hf Hf O O O O Hf O O O O Hf Hf O Hf Hf O O O O O O O O O Hf Hf Hf Hf O O O O O Hf O O Hf O O O O Hf O O O Hf Hf O O O Hf O O O O Te O Te Sr O O O Te Te O O O Te O O Te Sr O O O O", "tags": "1000101110101100011011011111001100111011010100010001010111100101000010001122121211112122222221222112121221121122111212221221111111121222112212211111111111111111111111", "positions_angstrom": [[9.601, 2.606, 10.863], [0.514, 7.755, 8.141], [7.578, 5.099, 6.18], [5.448, 2.96, 7.534], [10.08, 0.085, 11.169], [6.96, 9.418, 5.962], [9.822, 8.125, 11.567], [8.096, 2.553, 11.544], [2.654, 0.528, 9.6], [1.35, 4.02, 5.595], [3.047, 10.459, 11.082], [0.034, 3.964, 6.58], [1.307, 1.438, 9.769], [4.879, 10.316, 13.052], [3.249, 5.728, 5.825], [6.077, 6.374, 8.433], [7.47, 6.648, 5.606], [10.152, 6.088, 10.119], [10.241, 1.284, 10.128], [3.808, 7.034, 6.59], [7.412, 5.226, 12.718], [10.424, 0.85, 13.712], [5.039, 7.69, 5.761], [4.699, 9.432, 14.452], [4.634, 3.531, 15.782], [7.863, 9.492, 10.299], [7.295, 1.614, 10.525], [5.152, 6.708, 11.334], [6.71, 7.757, 7.866], [0.316, 5.029, 7.771], [6.865, 0.202, 9.873], [1.288, 5.632, 14.097], [4.504, 6.445, 7.964], [2.979, 3.756, 7.666], [8.828, 5.892, 12.414], [8.036, 1.978, 13.073], [7.33, 3.96, 11.706], [4.164, 3.02, 8.491], [10.096, 6.553, 11.688], [3.742, 3.455, 12.849], [4.05, 3.232, 5.343], [2.098, 5.944, 9.33], [5.555, 2.891, 5.927], [8.986, 9.449, 11.465], [9.461, 0.794, 8.774], [3.743, 1.508, 8.899], [9.966, 0.881, 7.244], [5.428, 10.416, 10.461], [0.534, 10.145, 6.931], [2.902, 4.169, 6.075], [2.411, 9.718, 8.671], [6.075, 6.389, 10.026], [6.595, 4.036, 5.415], [6.173, 6.264, 12.513], [0.008, 2.388, 6.967], [8.227, 9.728, 12.889], [4.678, 8.228, 11.504], [2.064, 9.397, 16.865], [0.276, 6.077, 15.326], [0.559, 6.25, 8.782], [9.084, 4.483, 6.014], [4.472, 9.813, 11.571], [1.488, 8.949, 7.585], [4.171, 4.004, 9.77], [8.576, 0.774, 6.434], [6.12, 1.372, 5.752], [6.996, 5.216, 7.715], [7.029, 0.372, 6.688], [2.944, 4.972, 10.345], [2.605, 8.134, 6.699], [6.599, 0.377, 8.313], [6.583, 7.89, 6.242], [0.282, 2.015, 18.036], [3.14, 9.293, 20.719], [6.74, 5.757, 24.401], [1.821, 0.509, 22.595], [5.094, 4.043, 20.409], [2.932, 9.256, 22.877], [3.986, 10.472, 18.326], [9.598, 4.007, 22.396], [5.656, 9.792, 20.424], [1.974, 3.942, 19.953], [6.217, 7.961, 18.823], [9.091, 3.821, 20.083], [4.298, 2.259, 24.365], [9.898, 7.337, 16.52], [0.346, 0.505, 23.982], [4.351, 0.509, 22.401], [9.547, 2.258, 24.356], [2.935, 2.258, 22.886], [8.182, 5.756, 22.873], [9.545, 5.761, 24.352], [6.742, 9.252, 24.401], [3.112, 2.388, 20.796], [1.489, 2.257, 24.409], [5.597, 0.503, 23.986], [4.349, 4.005, 22.402], [0.508, 8.84, 20.283], [1.441, 0.486, 19.157], [7.068, 4.004, 22.594], [4.746, 7.86, 20.262], [5.595, 7.503, 23.979], [0.32, 5.21, 20.033], [5.596, 4.004, 23.987], [8.184, 2.255, 22.879], [0.864, 6.358, 12.666], [3.057, 5.43, 20.796], [1.818, 4.006, 22.596], [5.662, 1.894, 20.024], [6.443, 5.507, 17.11], [9.596, 7.505, 22.39], [7.068, 0.505, 22.592], [8.427, 5.864, 20.645], [8.837, 6.988, 18.359], [4.077, 0.644, 20.263], [0.343, 4.006, 23.984], [7.286, 0.452, 19.894], [2.932, 5.758, 22.879], [1.488, 5.759, 24.403], [9.6, 0.51, 22.394], [6.977, 4.13, 19.458], [4.346, 7.504, 22.395], [6.741, 2.253, 24.405], [2.015, 8.953, 18.78], [8.243, 2.083, 20.807], [0.309, 2.527, 20.217], [10.316, 0.258, 20.444], [3.53, 7.614, 18.726], [4.082, 4.01, 18.806], [5.635, 6.033, 20.441], [3.249, 8.856, 14.562], [0.343, 7.506, 23.976], [8.446, 9.547, 20.762], [1.815, 7.507, 22.584], [4.298, 9.254, 24.352], [8.182, 9.255, 22.871], [7.07, 6.182, 18.949], [7.272, 4.897, 14.311], [7.066, 7.506, 22.584], [1.49, 9.253, 24.401], [10.064, 7.055, 19.984], [9.547, 9.257, 24.347], [4.296, 5.759, 24.357], [9.195, 3.301, 18.174], [10.217, 9.056, 15.584], [4.538, 2.419, 14.314], [1.583, 3.544, 18.038], [1.896, 2.838, 12.691], [3.068, 5.306, 16.906], [0.515, 1.072, 16.336], [3.778, 5.908, 11.348], [6.664, 0.323, 17.859], [6.383, 6.406, 15.345], [1.362, 10.145, 15.313], [5.97, 8.466, 14.746], [8.044, 7.146, 15.706], [1.866, 4.053, 11.134], [8.711, 0.55, 14.17], [2.755, 1.832, 14.478], [0.9, 4.009, 13.769], [5.329, 9.614, 17.288], [6.357, 2.975, 17.463], [4.979, 0.169, 15.636], [2.76, 5.714, 14.607], [9.232, 0.626, 18.862], [0.732, 7.423, 18.156]]}, "run_times": ["melt and quench of 2 cells with the learned potential PET-MAD, 64 runs (166 atoms): 2,461 to 4,590 s each on 4 vCPUs (AMD EPYC, Intel Xeon).", "r²SCAN relaxation, 128 runs (166 atoms): 135 to 1,340 s each on 16 vCPUs (AMD EPYC, Intel Xeon).", "HSE06 single point, 3 runs (166 atoms): 553 to 999 s each on 16 vCPUs (AMD EPYC, Intel Xeon)."]}